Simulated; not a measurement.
{"material": "Pd₂Ga on ZnO(0001)", "family": "contacts to zinc oxide and gallium oxide", "design": {"semiconductor": "ZnO", "face": "(0001)", "contact": "Pd2Ga"}, "name": "Pd₂Ga on ZnO(0001)", "semiconductor": "ZnO", "semiconductor_face": "(0001)", "contact": "Pd2Ga", "contact_structure": "relaxed from COD 8102983", "contact_space_group": "Pnma", "spin": "none, so any magnetic order is left out", "terminating_element": null, "segregated_element": null, "method": "Periodic cells of alternating semiconductor and contact, each with two interfaces and its own orientation of the contact, which takes the strain. The learned potential PET-MAD chose each cell's endings and arrangement. Our DFT code then relaxed all but the semiconductor's middle in r²SCAN (PAW, 480 eV). A barrier joins r²SCAN's Fermi level to the bulk's HSE06 band edges through the electrostatic potential in that middle, with spin–orbit coupling in the valence edge. It is the named face's, and the interface energy is the mean of that face's and the opposite one's. The interface energy is against the bulk semiconductor and the strained contact, whose strain energy is the learned potential's, at the chemical potentials given, which are in the middle of any range that is left free, and against the pure element for any added atoms. That with no reservoir has each cell at the potentials that favour it least, of those that the two crystals allow. A relaxation has settled once its forces are under 0.12 eV/Å and the next step promises under 0.03 eV, or once they are under 0.35 eV/Å and two steps have gained under 0.03 eV.", "check_against_measurements": {"summary": "This method failed its comparison with measurements on such contacts. Against published electron barriers of 28 contacts on ZnO and β-Ga₂O₃, it was 0.57 eV off (root mean square), and 0.28 eV too low on average. The difference between two contacts was 0.75 eV off, which is worse than the 0.25 eV of predicting none, as it makes barriers vary with the metal far more than measured ones do. Compounds and interface energies are unchecked. That comparison came before the search was made to favour stoichiometric faces, and a rerun of most of its cases was still worse than predicting none. The calculated gaps of ZnO and β-Ga₂O₃ are only 2.50 and 4.19 eV, against a measured 3.35 (as quoted in Allen's thesis, University of Canterbury, 2008) and 4.88 (as quoted by Mock et al., Physical Review B 96, 245205, 2017), so hole barriers are probably too low. So these values are this method's, and aren't known to be a real contact's.", "properties": {}}, "notes": ["on this polar face the barrier is rough, as the potential's slope in the semiconductor's middle is followed in a straight line to the face", "every interface is clean and at 0 K; the search lets the outer 3 to 4 Å of each crystal mix, which for a reactive metal can take up most or all of the contact, as that may be only 11 Å thick", "the search is short and can miss the lowest arrangement, and the barriers have no image lowering or band bending", "the k-mesh is shifted to leave out the zone's centre, so states at a band's very edge aren't sampled; a negative barrier means that the Fermi level lies in the band, and its size is rough", "VASP supplied the band edges' small steps from the k-mesh to the true extrema, and the spin–orbit shift", "in choosing the cells, any more or less O than a stoichiometric face has was priced at whichever end of the semiconductor's range of chemical potentials favours it least", "the search could add or remove outer atoms, so the element that meets the contact needn't be the one that usually ends this face"], "caution": "Some of these results are doubtful; see the notes after them.", "electron_barrier_eV": -0.04, "hole_barrier_eV": 2.54, "hse06_band_gap_eV": 2.5, "interface_energy_J_per_m2": 1.36, "interface_energy_with_no_reservoir_J_per_m2": 1.59, "values_are": "means over the cells", "cells_without_a_result": 0, "barrier_standard_error_eV": 0.19, "barrier_standard_error_is": "from the 0.27 eV by which such a contact's cells usually scatter", "chemical_potentials_against_the_elements_eV": {"Zn": -1.64, "O": -1.64, "Pd": -0.49, "Ga": -0.98}, "cells": [{"contact_face": "(100)", "contact_strains_percent": [5.7, -4.9], "area_angstrom2": 63.6, "formula": "Ga24O63Pd44Zn63", "electron_barrier_eV": 0.01, "hole_barrier_eV": 2.49, "interface_energy_J_per_m2": 1.35, "rough_electron_barrier_at_the_opposite_face_eV": 0.76, "k_mesh": [4, 4, 1], "largest_force_eV_per_angstrom": 0.081, "relaxation_settled": true, "thickest_mixed_layer_angstrom": 0.0, "contact_atoms": 68, "contact_atoms_over_3.6_angstrom_from_the_semiconductors": 50, "structure_from_the_learned_potential": {"lattice_angstrom": [[-1.619, 8.415, 0.0], [-6.478, -5.61, 0.0], [-0.877, -6.042, 39.663]], "species": ["Ga", "Ga", "Pd", "Pd", "Pd", "Pd", "Pd", "Pd", "Pd", "Ga", "Pd", "Pd", "Ga", "Pd", "Ga", "Ga", "O", "O", "O", "O", "O", "O", "Zn", "Zn", "O", "Zn", "Zn", "Zn", "Zn", "Zn", "O", "O", "O", "O", "O", "O", "O", "Zn", "Zn", "Zn", "Zn", "Zn", "Zn", "Zn", "O", "O", "O", "O", "O", "O", "O", "Zn", "Zn", "Zn", "Zn", "Zn", "Zn", "Zn", "O", "O", "O", "O", "O", "O", "O", "Zn", "Zn", "Zn", "Zn", "Zn", "Zn", "Zn", "O", "O", "O", "O", "O", "O", "O", "Zn", "Zn", "Zn", "Zn", "Zn", "Zn", "Zn", "O", "O", "O", "O", "O", "O", "O", "Zn", "Zn", "Zn", "Zn", "Zn", "Zn", "Zn", "O", "O", "O", "O", "O", "O", "O", "Zn", "Zn", "Zn", "Zn", "Zn", "Zn", "Zn", "O", "O", "O", "O", "O", "O", "O", "Zn", "Zn", "Zn", "Zn", "Zn", "Zn", "Zn", "O", "O", "O", "O", "O", "O", "O", "Zn", "Zn", "Zn", "Zn", "Zn", "Zn", "Zn", "Pd", "Pd", "Ga", "Ga", "Pd", "Ga", "Pd", "Ga", "Pd", "Pd", "Pd", "Pd", "Ga", "Ga", "Pd", "Pd", "Ga", "Ga", "Pd", "Pd", "Pd", "Pd", "Pd", "Pd", "Pd", "Pd", "Ga", "Ga", "Ga", "Ga", "Pd", "Pd", "Pd", "Pd", "Pd", "Pd", "Pd", "Pd", "Ga", "Ga", "Ga", "Ga", "Pd", "Pd", "Pd", "Pd", "Pd", "Pd", "Pd", "Pd", "Ga", "Ga"], "cartesian_positions_angstrom": [[-1.659, 7.392, -15.356], [-0.9, 3.28, -15.274], [-4.887, -1.893, -15.27], [-5.792, 2.361, -15.219], [-3.218, 2.599, -14.316], [-2.246, -1.394, -14.328], [-5.989, -4.155, -14.144], [-6.774, -0.116, -14.065], [-4.913, 4.637, -13.64], [-1.767, 0.817, -13.169], [-4.212, 0.106, -13.051], [-7.892, 1.98, -12.758], [-2.684, 5.364, -12.688], [-1.154, 3.282, -12.687], [-5.301, 2.352, -12.636], [-5.088, -2.267, -12.636], [-4.916, 2.768, -10.805], [-3.186, 5.571, -10.819], [-4.852, -2.737, -10.792], [-3.246, 0.031, -10.818], [-8.097, 2.792, -10.673], [-1.609, 2.815, -10.588], [-4.849, 4.67, -10.219], [-1.662, -0.925, -10.191], [-6.464, 0.012, -10.619], [-3.235, 1.859, -10.147], [-6.464, -3.766, -10.127], [-4.835, -0.826, -10.069], [-1.538, 4.679, -10.026], [-6.543, 1.821, -10.016], [-4.856, 4.674, -8.243], [-1.636, -0.942, -8.195], [-3.25, 1.874, -8.164], [-6.462, -3.744, -8.146], [-4.841, -0.942, -8.105], [-1.629, 4.683, -8.067], [-6.473, 1.882, -8.062], [-6.465, -0.006, -7.48], [-1.617, 2.791, -7.522], [-0.03, -0.006, -7.513], [-3.265, 5.62, -7.522], [-4.843, -2.82, -7.522], [-3.227, 0.01, -7.507], [-4.845, 2.828, -7.511], [-4.853, -2.81, -5.546], [-6.475, -0.0, -5.507], [-3.235, 0.004, -5.535], [-4.853, 2.815, -5.538], [-0.008, 0.001, -5.536], [-1.619, 2.801, -5.54], [-3.25, 5.614, -5.546], [-6.477, -3.739, -4.908], [-1.627, 4.672, -4.913], [-4.853, -0.94, -4.907], [-6.478, 1.877, -4.911], [-1.621, -0.936, -4.902], [-3.238, 1.872, -4.905], [-4.859, 4.677, -4.899], [-6.478, -3.74, -2.929], [-1.619, 4.675, -2.929], [-4.858, -0.935, -2.929], [-6.478, 1.87, -2.929], [-1.619, -0.935, -2.929], [-3.239, 1.87, -2.929], [-4.858, 4.675, -2.929], [-4.858, -2.805, -2.296], [-6.478, 0.0, -2.296], [-3.239, 0.0, -2.296], [-4.858, 2.805, -2.296], [0.0, 0.0, -2.296], [-1.619, 2.805, -2.296], [-3.239, 5.61, -2.296], [-4.858, -2.805, -0.316], [-6.478, 0.0, -0.316], [-3.239, 0.0, -0.316], [-4.858, 2.805, -0.316], [0.0, 0.0, -0.316], [-1.619, 2.805, -0.316], [-3.239, 5.61, -0.316], [-6.478, -3.74, 0.316], [-1.619, 4.675, 0.316], [-4.858, -0.935, 0.316], [-6.478, 1.87, 0.316], [-1.619, -0.935, 0.316], [-3.239, 1.87, 0.316], [-4.858, 4.675, 0.316], [-6.478, -3.74, 2.296], [-1.619, 4.675, 2.296], [-4.858, -0.935, 2.296], [-6.478, 1.87, 2.296], [-1.619, -0.935, 2.296], [-3.239, 1.87, 2.296], [-4.858, 4.675, 2.296], [-4.858, -2.805, 2.929], [-6.478, 0.0, 2.929], [-3.239, 0.0, 2.929], [-4.858, 2.805, 2.929], [0.0, 0.0, 2.929], [-1.619, 2.805, 2.929], [-3.239, 5.61, 2.929], [-4.865, -2.807, 4.916], [-6.478, -0.001, 4.917], [-3.238, 0.0, 4.918], [-4.859, 2.804, 4.916], [-0.003, 0.006, 4.911], [-1.618, 2.805, 4.911], [-3.24, 5.61, 4.912], [-6.485, -3.741, 5.54], [-1.624, 4.67, 5.525], [-4.858, -0.939, 5.522], [-6.486, 1.873, 5.518], [-1.614, -0.938, 5.525], [-3.235, 1.874, 5.525], [-4.86, 4.677, 5.523], [-1.629, 4.666, 7.514], [-1.605, -0.944, 7.514], [-6.5, 1.875, 7.51], [-6.498, -3.744, 7.533], [-4.857, 4.68, 7.517], [-3.229, 1.885, 7.519], [-4.848, -0.942, 7.517], [-4.871, -2.822, 8.111], [-3.219, 0.006, 8.078], [-6.486, -0.003, 8.074], [-4.871, 2.801, 8.082], [-3.236, 5.608, 8.134], [-1.619, 2.816, 8.174], [-0.01, 0.004, 8.165], [-4.879, -2.84, 10.105], [-6.461, -0.032, 10.057], [-4.912, 2.783, 10.073], [-3.242, 5.608, 10.129], [-3.192, 0.036, 10.077], [-1.629, 2.844, 10.179], [-0.024, 0.003, 10.162], [-4.812, -0.944, 10.632], [-4.882, 4.672, 10.739], [-3.277, 1.898, 10.744], [-6.5, -3.733, 10.874], [-6.498, 1.801, 10.777], [-1.609, 4.706, 10.851], [-1.613, -0.944, 10.841], [-3.418, -0.818, 12.873], [-4.284, 3.281, 12.879], [-5.888, -1.255, 13.079], [-6.77, 2.998, 13.125], [-1.046, 6.226, 13.045], [-3.456, 5.677, 13.211], [-0.211, 2.062, 13.485], [-2.599, 1.494, 13.395], [-4.1, -3.183, 14.255], [-5.034, 0.998, 14.268], [-1.144, -0.429, 14.446], [-1.998, 3.933, 14.421], [-3.496, -0.847, 15.526], [-4.282, 3.379, 15.524], [-5.907, -1.426, 15.593], [-6.701, 2.863, 15.632], [-0.283, 1.88, 16.152], [-1.067, 6.111, 15.806], [-2.73, 1.488, 16.065], [-3.512, 5.713, 16.096], [-4.429, -3.266, 17.088], [-5.306, 0.9, 17.065], [-1.617, 3.87, 17.285], [-0.786, -0.388, 17.308], [-3.368, -0.883, 18.12], [-4.187, 3.287, 18.106], [-5.798, -1.339, 18.317], [-6.606, 2.842, 18.344], [-2.536, 1.446, 18.731], [-3.36, 5.648, 18.701], [-0.12, 1.932, 18.944], [-0.947, 6.122, 18.986], [-3.968, -3.2, 19.813], [-4.787, 0.993, 19.793], [-2.145, 3.716, 20.042], [-1.318, -0.505, 20.07], [-5.991, -1.417, 20.862], [-6.786, 2.785, 20.856], [-3.566, -0.947, 21.12], [-4.37, 3.271, 21.107], [-0.328, 1.843, 21.519], [-1.144, 6.076, 21.548], [-2.74, 1.385, 21.747], [-3.563, 5.62, 21.813], [-4.553, -3.403, 22.55], [-5.347, 0.938, 22.536], [-1.636, 3.781, 22.757], [-0.747, -0.388, 22.825], [-3.392, -0.973, 23.701], [-4.168, 3.264, 23.676], [-5.813, -1.392, 23.544], [-6.619, 2.831, 24.064]]}, "structure_relaxed_in_r2scan": {"lattice_angstrom": [[-1.619, 8.415, 0.0], [-6.478, -5.61, 0.0], [-0.829, -5.997, 39.676]], "species": ["Ga", "Ga", "Pd", "Pd", "Pd", "Pd", "Pd", "Pd", "Pd", "Ga", "Pd", "Pd", "Ga", "Pd", "Ga", "Ga", "O", "O", "O", "O", "O", "O", "Zn", "Zn", "O", "Zn", "Zn", "Zn", "Zn", "Zn", "O", "O", "O", "O", "O", "O", "O", "Zn", "Zn", "Zn", "Zn", "Zn", "Zn", "Zn", "O", "O", "O", "O", "O", "O", "O", "Zn", "Zn", "Zn", "Zn", "Zn", "Zn", "Zn", "O", "O", "O", "O", "O", "O", "O", "Zn", "Zn", "Zn", "Zn", "Zn", "Zn", "Zn", "O", "O", "O", "O", "O", "O", "O", "Zn", "Zn", "Zn", "Zn", "Zn", "Zn", "Zn", "O", "O", "O", "O", "O", "O", "O", "Zn", "Zn", "Zn", "Zn", "Zn", "Zn", "Zn", "O", "O", "O", "O", "O", "O", "O", "Zn", "Zn", "Zn", "Zn", "Zn", "Zn", "Zn", "O", "O", "O", "O", "O", "O", "O", "Zn", "Zn", "Zn", "Zn", "Zn", "Zn", "Zn", "O", "O", "O", "O", "O", "O", "O", "Zn", "Zn", "Zn", "Zn", "Zn", "Zn", "Zn", "Pd", "Pd", "Ga", "Ga", "Pd", "Ga", "Pd", "Ga", "Pd", "Pd", "Pd", "Pd", "Ga", "Ga", "Pd", "Pd", "Ga", "Ga", "Pd", "Pd", "Pd", "Pd", "Pd", "Pd", "Pd", "Pd", "Ga", "Ga", "Ga", "Ga", "Pd", "Pd", "Pd", "Pd", "Pd", "Pd", "Pd", "Pd", "Ga", "Ga", "Ga", "Ga", "Pd", "Pd", "Pd", "Pd", "Pd", "Pd", "Pd", "Pd", "Ga", "Ga"], "cartesian_positions_angstrom": [[-1.652, 7.398, -15.39], [-0.896, 3.28, -15.306], [-4.876, -1.881, -15.189], [-5.791, 2.342, -15.109], [-3.201, 2.612, -14.344], [-2.234, -1.382, -14.331], [-6.002, -4.149, -14.176], [-6.836, -0.124, -14.074], [-4.909, 4.641, -13.643], [-1.769, 0.822, -13.207], [-4.222, 0.138, -13.12], [-7.879, 2.006, -12.77], [-2.689, 5.38, -12.704], [-1.136, 3.265, -12.701], [-5.245, 2.384, -12.614], [-5.051, -2.274, -12.634], [-4.922, 2.758, -10.778], [-3.176, 5.564, -10.824], [-4.857, -2.73, -10.787], [-3.249, 0.021, -10.792], [-8.093, 2.79, -10.666], [-1.613, 2.811, -10.576], [-4.847, 4.676, -10.239], [-1.661, -0.929, -10.2], [-6.471, 0.004, -10.559], [-3.232, 1.848, -10.14], [-6.465, -3.764, -10.128], [-4.837, -0.829, -10.058], [-1.553, 4.672, -10.016], [-6.545, 1.82, -10.003], [-4.856, 4.673, -8.249], [-1.635, -0.945, -8.188], [-3.25, 1.873, -8.144], [-6.46, -3.746, -8.134], [-4.84, -0.946, -8.083], [-1.634, 4.682, -8.046], [-6.472, 1.883, -8.042], [-6.466, -0.007, -7.485], [-1.615, 2.788, -7.525], [-0.032, -0.006, -7.517], [-3.27, 5.619, -7.523], [-4.84, -2.825, -7.524], [-3.223, 0.009, -7.511], [-4.843, 2.833, -7.513], [-4.851, -2.813, -5.539], [-6.474, -0.002, -5.5], [-3.234, 0.002, -5.528], [-4.852, 2.815, -5.532], [-0.009, -0.001, -5.53], [-1.618, 2.799, -5.532], [-3.251, 5.612, -5.54], [-6.477, -3.74, -4.915], [-1.626, 4.672, -4.921], [-4.852, -0.941, -4.915], [-6.477, 1.876, -4.919], [-1.62, -0.937, -4.907], [-3.237, 1.871, -4.911], [-4.858, 4.676, -4.902], [-6.478, -3.74, -2.929], [-1.619, 4.675, -2.929], [-4.858, -0.935, -2.929], [-6.478, 1.87, -2.929], [-1.619, -0.935, -2.929], [-3.239, 1.87, -2.929], [-4.858, 4.675, -2.929], [-4.858, -2.805, -2.296], [-6.478, 0.0, -2.296], [-3.239, 0.0, -2.296], [-4.858, 2.805, -2.296], [0.0, 0.0, -2.296], [-1.619, 2.805, -2.296], [-3.239, 5.61, -2.296], [-4.858, -2.805, -0.316], [-6.478, 0.0, -0.316], [-3.239, 0.0, -0.316], [-4.858, 2.805, -0.316], [0.0, 0.0, -0.316], [-1.619, 2.805, -0.316], [-3.239, 5.61, -0.316], [-6.478, -3.74, 0.316], [-1.619, 4.675, 0.316], [-4.858, -0.935, 0.316], [-6.478, 1.87, 0.316], [-1.619, -0.935, 0.316], [-3.239, 1.87, 0.316], [-4.858, 4.675, 0.316], [-6.478, -3.74, 2.296], [-1.619, 4.675, 2.296], [-4.858, -0.935, 2.296], [-6.478, 1.87, 2.296], [-1.619, -0.935, 2.296], [-3.239, 1.87, 2.296], [-4.858, 4.675, 2.296], [-4.858, -2.805, 2.929], [-6.478, 0.0, 2.929], [-3.239, 0.0, 2.929], [-4.858, 2.805, 2.929], [0.0, 0.0, 2.929], [-1.619, 2.805, 2.929], [-3.239, 5.61, 2.929], [-4.867, -2.811, 4.91], [-6.481, -0.003, 4.911], [-3.238, 0.0, 4.912], [-4.86, 2.803, 4.911], [-0.006, 0.006, 4.904], [-1.618, 2.804, 4.904], [-3.241, 5.608, 4.905], [-6.488, -3.742, 5.551], [-1.627, 4.668, 5.533], [-4.858, -0.94, 5.524], [-6.488, 1.873, 5.523], [-1.614, -0.939, 5.533], [-3.234, 1.875, 5.531], [-4.86, 4.677, 5.53], [-1.635, 4.664, 7.51], [-1.608, -0.947, 7.511], [-6.507, 1.873, 7.501], [-6.505, -3.744, 7.533], [-4.862, 4.679, 7.51], [-3.23, 1.887, 7.513], [-4.851, -0.946, 7.508], [-4.874, -2.822, 8.134], [-3.224, 0.007, 8.09], [-6.487, -0.006, 8.092], [-4.877, 2.799, 8.095], [-3.241, 5.605, 8.158], [-1.623, 2.818, 8.204], [-0.013, 0.002, 8.186], [-4.887, -2.842, 10.116], [-6.455, -0.046, 10.058], [-4.935, 2.772, 10.067], [-3.258, 5.602, 10.14], [-3.201, 0.053, 10.07], [-1.64, 2.851, 10.2], [-0.036, -0.003, 10.171], [-4.807, -0.94, 10.665], [-4.899, 4.657, 10.772], [-3.298, 1.912, 10.757], [-6.511, -3.738, 10.889], [-6.512, 1.779, 10.795], [-1.614, 4.72, 10.896], [-1.635, -0.942, 10.845], [-3.413, -0.839, 12.86], [-4.245, 3.301, 12.884], [-5.892, -1.293, 13.098], [-6.736, 2.977, 13.112], [-1.05, 6.205, 13.026], [-3.443, 5.677, 13.253], [-0.218, 2.008, 13.464], [-2.603, 1.475, 13.409], [-4.106, -3.195, 14.194], [-5.032, 0.988, 14.189], [-1.165, -0.454, 14.413], [-1.983, 3.914, 14.41], [-3.495, -0.839, 15.559], [-4.3, 3.385, 15.576], [-5.896, -1.41, 15.586], [-6.728, 2.867, 15.585], [-0.282, 1.901, 16.157], [-1.074, 6.109, 15.847], [-2.719, 1.506, 16.04], [-3.516, 5.715, 16.083], [-4.43, -3.274, 17.055], [-5.301, 0.932, 17.019], [-1.605, 3.88, 17.277], [-0.782, -0.377, 17.275], [-3.367, -0.879, 18.111], [-4.176, 3.295, 18.128], [-5.79, -1.343, 18.318], [-6.598, 2.829, 18.327], [-2.532, 1.438, 18.715], [-3.349, 5.653, 18.678], [-0.116, 1.92, 18.931], [-0.942, 6.118, 18.968], [-3.943, -3.187, 19.801], [-4.772, 1.0, 19.782], [-2.158, 3.705, 20.042], [-1.344, -0.521, 20.057], [-5.982, -1.41, 20.848], [-6.787, 2.789, 20.825], [-3.563, -0.948, 21.149], [-4.378, 3.28, 21.133], [-0.346, 1.841, 21.479], [-1.155, 6.078, 21.522], [-2.755, 1.383, 21.763], [-3.566, 5.619, 21.84], [-4.589, -3.407, 22.535], [-5.376, 0.95, 22.538], [-1.584, 3.788, 22.752], [-0.704, -0.371, 22.813], [-3.38, -0.932, 23.7], [-4.138, 3.301, 23.677], [-5.796, -1.38, 23.546], [-6.598, 2.877, 23.998]]}}, {"contact_face": "(001)", "contact_strains_percent": [6.5, 1.2], "area_angstrom2": 72.7, "formula": "Ga31O72Pd58Zn72", "electron_barrier_eV": -0.09, "hole_barrier_eV": 2.59, "interface_energy_J_per_m2": 1.37, "rough_electron_barrier_at_the_opposite_face_eV": 0.15, "k_mesh": [6, 2, 1], "largest_force_eV_per_angstrom": 0.11, "relaxation_settled": true, "thickest_mixed_layer_angstrom": 0.0, "contact_atoms": 89, "contact_atoms_over_3.6_angstrom_from_the_semiconductors": 67, "structure_from_the_learned_potential": {"lattice_angstrom": [[0.0, 5.61, 0.0], [-12.955, 0.0, 0.0], [0.898, -1.628, 42.492]], "species": ["Pd", "Pd", "Pd", "Pd", "Pd", "Pd", "Ga", "Ga", "Ga", "Pd", "Pd", "Pd", "Pd", "Pd", "Pd", "Ga", "Ga", "Ga", "O", "O", "O", "O", "O", "O", "O", "O", "Zn", "Zn", "Zn", "Zn", "Zn", "Zn", "Zn", "Zn", "O", "O", "O", "O", "O", "O", "O", "O", "Zn", "Zn", "Zn", "Zn", "Zn", "Zn", "Zn", "Zn", "O", "O", "O", "O", "O", "O", "O", "O", "Zn", "Zn", "Zn", "Zn", "Zn", "Zn", "Zn", "Zn", "O", "O", "O", "O", "O", "O", "O", "O", "Zn", "Zn", "Zn", "Zn", "Zn", "Zn", "Zn", "Zn", "O", "O", "O", "O", "O", "O", "O", "O", "Zn", "Zn", "Zn", "Zn", "Zn", "Zn", "Zn", "Zn", "O", "O", "O", "O", "O", "O", "O", "O", "Zn", "Zn", "Zn", "Zn", "Zn", "Zn", "Zn", "Zn", "O", "O", "O", "O", "O", "O", "O", "O", "Zn", "Zn", "Zn", "Zn", "Zn", "Zn", "Zn", "Zn", "O", "O", "O", "O", "O", "O", "O", "Zn", "Zn", "O", "Zn", "Zn", "Zn", "Zn", "Zn", "Zn", "O", "O", "O", "Zn", "O", "O", "O", "O", "Zn", "Zn", "O", "Zn", "Zn", "Zn", "Zn", "Zn", "Pd", "Ga", "Pd", "Pd", "Pd", "Ga", "Ga", "Ga", "Pd", "Pd", "Pd", "Pd", "Pd", "Pd", "Ga", "Ga", "Ga", "Pd", "Pd", "Pd", "Pd", "Pd", "Pd", "Ga", "Ga", "Ga", "Pd", "Pd", "Pd", "Pd", "Pd", "Pd", "Ga", "Ga", "Ga", "Pd", "Pd", "Pd", "Pd", "Pd", "Pd", "Ga", "Ga", "Ga", "Pd", "Pd", "Pd", "Pd", "Pd", "Pd", "Ga", "Ga", "Ga", "Pd", "Pd", "Pd", "Pd", "Pd", "Pd", "Ga", "Ga", "Ga", "Pd", "Pd", "Pd", "Pd", "Pd", "Pd", "Ga", "Ga", "Ga"], "cartesian_positions_angstrom": [[-12.367, 2.001, -15.386], [-3.819, 2.002, -15.375], [-8.093, 2.008, -15.37], [-12.441, 4.785, -14.807], [-3.746, 4.783, -14.789], [-8.091, 4.841, -14.63], [-10.2, 3.465, -13.942], [-5.985, 3.462, -13.932], [-1.616, 3.547, -13.854], [-1.614, 1.012, -13.863], [-5.921, 0.83, -13.679], [-10.265, 0.828, -13.694], [-8.097, 2.676, -12.768], [-12.289, 2.822, -12.767], [-3.898, 2.822, -12.754], [-12.531, 0.293, -12.617], [-3.65, 0.299, -12.609], [-8.099, 0.133, -12.261], [-9.502, 5.578, -10.833], [-6.691, 5.579, -10.833], [-12.864, 0.016, -10.78], [-3.327, 0.016, -10.773], [-11.346, 2.801, -10.702], [-4.847, 2.801, -10.692], [-1.62, 2.834, -10.751], [-8.095, 2.757, -10.595], [-1.617, 4.673, -10.211], [-11.189, 4.654, -10.183], [-5.005, 4.656, -10.181], [-9.758, 1.834, -10.155], [-6.434, 1.832, -10.15], [-0.044, 1.944, -10.097], [-3.194, 1.944, -10.089], [-8.097, 4.521, -9.852], [-11.314, 4.692, -8.209], [-4.879, 4.692, -8.206], [-1.618, 4.704, -8.222], [-9.729, 1.851, -8.159], [-6.465, 1.85, -8.155], [-12.959, 1.88, -8.135], [-3.233, 1.88, -8.129], [-8.097, 4.654, -7.962], [-1.618, 2.84, -7.522], [-11.333, 2.821, -7.535], [-4.861, 2.821, -7.533], [-12.951, 5.609, -7.546], [-3.242, 5.607, -7.545], [-8.098, 2.724, -7.474], [-6.446, 0.013, -7.456], [-9.75, 0.014, -7.458], [-9.728, 0.001, -5.503], [-11.34, 2.811, -5.557], [-6.466, 0.001, -5.501], [-8.098, 2.788, -5.512], [-3.237, 0.001, -5.565], [-4.855, 2.812, -5.555], [-0.002, 0.001, -5.566], [-1.619, 2.817, -5.546], [-11.354, 4.67, -4.898], [-0.003, 1.87, -4.915], [-8.098, 4.668, -4.905], [-9.732, 1.876, -4.893], [-4.841, 4.671, -4.898], [-6.464, 1.876, -4.893], [-1.62, 4.683, -4.907], [-3.236, 1.87, -4.915], [-11.336, 4.675, -2.929], [0.0, 1.87, -2.929], [-8.097, 4.675, -2.929], [-9.716, 1.87, -2.929], [-4.858, 4.675, -2.929], [-6.478, 1.87, -2.929], [-1.619, 4.675, -2.929], [-3.239, 1.87, -2.929], [-9.716, 0.0, -2.296], [-11.336, 2.805, -2.296], [-6.478, 0.0, -2.296], [-8.097, 2.805, -2.296], [-3.239, 0.0, -2.296], [-4.858, 2.805, -2.296], [0.0, 0.0, -2.296], [-1.619, 2.805, -2.296], [-9.716, 0.0, -0.316], [-11.336, 2.805, -0.316], [-6.478, 0.0, -0.316], [-8.097, 2.805, -0.316], [-3.239, 0.0, -0.316], [-4.858, 2.805, -0.316], [0.0, 0.0, -0.316], [-1.619, 2.805, -0.316], [-11.336, 4.675, 0.316], [0.0, 1.87, 0.316], [-8.097, 4.675, 0.316], [-9.716, 1.87, 0.316], [-4.858, 4.675, 0.316], [-6.478, 1.87, 0.316], [-1.619, 4.675, 0.316], [-3.239, 1.87, 0.316], [-11.336, 4.675, 2.296], [0.0, 1.87, 2.296], [-8.097, 4.675, 2.296], [-9.716, 1.87, 2.296], [-4.858, 4.675, 2.296], [-6.478, 1.87, 2.296], [-1.619, 4.675, 2.296], [-3.239, 1.87, 2.296], [-9.716, 0.0, 2.929], [-11.336, 2.805, 2.929], [-6.478, 0.0, 2.929], [-8.097, 2.805, 2.929], [-3.239, 0.0, 2.929], [-4.858, 2.805, 2.929], [0.0, 0.0, 2.929], [-1.619, 2.805, 2.929], [-9.7, -0.008, 4.908], [-11.328, 2.802, 4.905], [-6.469, 0.001, 4.916], [-8.082, 2.808, 4.908], [-3.249, 0.013, 4.918], [-4.857, 2.812, 4.94], [-0.009, -0.014, 4.908], [-1.641, 2.806, 4.924], [-11.327, 4.678, 5.5], [-0.003, 1.866, 5.473], [-8.08, 4.669, 5.535], [-9.698, 1.866, 5.499], [-4.858, 4.687, 5.549], [-6.481, 1.862, 5.544], [-1.641, 4.682, 5.522], [-3.25, 1.862, 5.571], [-9.694, 1.863, 7.477], [0.009, 1.863, 7.453], [-1.654, 4.692, 7.519], [-4.849, 4.707, 7.552], [-11.323, 4.687, 7.484], [-8.068, 4.655, 7.523], [-6.501, 1.846, 7.542], [-3.24, -0.022, 8.239], [-11.321, 2.798, 8.021], [-3.245, 1.855, 7.598], [-9.688, 0.001, 8.086], [-12.958, -0.001, 8.061], [-1.575, 2.815, 8.053], [-4.903, 2.826, 8.076], [-8.116, 2.801, 8.161], [-6.485, -0.015, 8.206], [-11.324, 2.807, 9.992], [-0.001, 5.594, 10.034], [-9.671, 5.625, 10.068], [-3.24, 2.035, 10.482], [-1.507, 2.788, 10.047], [-4.94, 2.839, 10.068], [-8.172, 2.788, 10.157], [-6.52, 5.589, 10.205], [-11.295, 4.672, 10.625], [-12.868, 1.825, 10.755], [-3.232, 0.03, 10.332], [-6.529, 1.846, 10.745], [-8.175, 4.672, 10.915], [-9.804, 1.845, 10.812], [-1.371, 4.528, 10.944], [-5.039, 4.565, 11.052], [-11.502, 0.619, 12.697], [-3.02, 0.214, 12.419], [-11.487, 3.398, 12.86], [-2.932, 3.13, 12.813], [-7.175, 3.255, 12.85], [-0.65, 2.027, 13.519], [-9.367, 1.983, 13.517], [-5.097, 1.954, 13.428], [-0.91, 4.938, 13.57], [-5.03, 4.954, 13.643], [-9.213, 4.953, 13.619], [-7.179, 1.156, 14.684], [-2.895, 1.232, 14.812], [-11.5, 1.753, 15.141], [-11.515, 4.725, 14.978], [-7.129, 4.325, 15.106], [-2.962, 4.297, 15.121], [-9.147, 2.978, 15.853], [-0.887, 3.007, 15.872], [-5.058, 2.897, 15.822], [-5.037, 0.092, 16.423], [-9.361, 0.143, 16.388], [-0.693, 0.162, 16.364], [-2.889, 1.46, 17.302], [-7.176, 1.48, 17.198], [-11.504, 1.367, 17.499], [-2.906, 4.06, 17.582], [-7.16, 4.055, 17.571], [-11.5, 3.975, 17.385], [-5.044, 2.125, 18.54], [-9.307, 2.133, 18.539], [-0.743, 2.123, 18.557], [-5.036, 4.743, 18.815], [-9.365, 4.713, 18.735], [-0.686, 4.714, 18.708], [-2.867, 0.432, 19.63], [-7.199, 0.455, 19.583], [-11.508, 0.325, 19.689], [-2.9, 3.218, 20.234], [-7.17, 3.241, 20.248], [-11.498, 3.163, 20.162], [-5.034, 1.885, 21.027], [-9.33, 1.862, 21.025], [-0.719, 1.85, 21.048], [-5.035, 4.93, 21.295], [-9.327, 4.887, 21.253], [-0.724, 4.855, 21.229], [-2.882, 1.206, 22.332], [-7.184, 1.194, 22.31], [-11.497, 1.195, 22.329], [-2.87, 4.235, 22.543], [-7.185, 4.238, 22.581], [-11.503, 4.209, 22.49], [-5.04, 2.882, 23.362], [-9.335, 2.877, 23.351], [-0.708, 2.875, 23.377], [-5.046, 0.076, 24.004], [-9.326, 0.071, 23.973], [-0.716, 0.071, 23.917], [-2.882, 1.424, 24.81], [-7.191, 1.415, 24.794], [-11.499, 1.429, 24.804], [-2.896, 4.005, 25.02], [-7.191, 3.981, 25.069], [-11.48, 4.014, 24.987], [-5.05, 2.101, 26.075], [-9.336, 2.098, 26.064], [-0.717, 1.997, 26.079], [-5.043, 4.658, 26.335], [-9.342, 4.663, 26.315], [-0.704, 4.586, 26.193]]}, "structure_relaxed_in_r2scan": {"lattice_angstrom": [[0.0, 5.61, 0.0], [-12.955, 0.0, 0.0], [0.904, -1.622, 42.479]], "species": ["Pd", "Pd", "Pd", "Pd", "Pd", "Pd", "Ga", "Ga", "Ga", "Pd", "Pd", "Pd", "Pd", "Pd", "Pd", "Ga", "Ga", "Ga", "O", "O", "O", "O", "O", "O", "O", "O", "Zn", "Zn", "Zn", "Zn", "Zn", "Zn", "Zn", "Zn", "O", "O", "O", "O", "O", "O", "O", "O", "Zn", "Zn", "Zn", "Zn", "Zn", "Zn", "Zn", "Zn", "O", "O", "O", "O", "O", "O", "O", "O", "Zn", "Zn", "Zn", "Zn", "Zn", "Zn", "Zn", "Zn", "O", "O", "O", "O", "O", "O", "O", "O", "Zn", "Zn", "Zn", "Zn", "Zn", "Zn", "Zn", "Zn", "O", "O", "O", "O", "O", "O", "O", "O", "Zn", "Zn", "Zn", "Zn", "Zn", "Zn", "Zn", "Zn", "O", "O", "O", "O", "O", "O", "O", "O", "Zn", "Zn", "Zn", "Zn", "Zn", "Zn", "Zn", "Zn", "O", "O", "O", "O", "O", "O", "O", "O", "Zn", "Zn", "Zn", "Zn", "Zn", "Zn", "Zn", "Zn", "O", "O", "O", "O", "O", "O", "O", "Zn", "Zn", "O", "Zn", "Zn", "Zn", "Zn", "Zn", "Zn", "O", "O", "O", "Zn", "O", "O", "O", "O", "Zn", "Zn", "O", "Zn", "Zn", "Zn", "Zn", "Zn", "Pd", "Ga", "Pd", "Pd", "Pd", "Ga", "Ga", "Ga", "Pd", "Pd", "Pd", "Pd", "Pd", "Pd", "Ga", "Ga", "Ga", "Pd", "Pd", "Pd", "Pd", "Pd", "Pd", "Ga", "Ga", "Ga", "Pd", "Pd", "Pd", "Pd", "Pd", "Pd", "Ga", "Ga", "Ga", "Pd", "Pd", "Pd", "Pd", "Pd", "Pd", "Ga", "Ga", "Ga", "Pd", "Pd", "Pd", "Pd", "Pd", "Pd", "Ga", "Ga", "Ga", "Pd", "Pd", "Pd", "Pd", "Pd", "Pd", "Ga", "Ga", "Ga", "Pd", "Pd", "Pd", "Pd", "Pd", "Pd", "Ga", "Ga", "Ga"], "cartesian_positions_angstrom": [[-12.361, 1.97, -15.401], [-3.829, 1.959, -15.387], [-8.099, 1.958, -15.356], [-12.44, 4.771, -14.803], [-3.756, 4.764, -14.782], [-8.091, 4.792, -14.629], [-10.202, 3.441, -13.949], [-5.979, 3.44, -13.93], [-1.62, 3.564, -13.85], [-1.617, 1.019, -13.886], [-5.93, 0.805, -13.716], [-10.262, 0.801, -13.733], [-8.096, 2.661, -12.756], [-12.308, 2.817, -12.78], [-3.876, 2.811, -12.762], [-12.546, 0.297, -12.634], [-3.643, 0.293, -12.623], [-8.097, 0.129, -12.282], [-9.494, 5.583, -10.827], [-6.699, 5.582, -10.823], [-12.852, 0.02, -10.788], [-3.338, 0.02, -10.776], [-11.345, 2.808, -10.704], [-4.848, 2.808, -10.694], [-1.62, 2.837, -10.687], [-8.097, 2.771, -10.58], [-1.617, 4.685, -10.209], [-11.182, 4.661, -10.186], [-5.011, 4.662, -10.182], [-9.758, 1.835, -10.152], [-6.436, 1.834, -10.149], [-0.035, 1.939, -10.087], [-3.202, 1.939, -10.079], [-8.097, 4.539, -9.838], [-11.311, 4.694, -8.203], [-4.882, 4.694, -8.199], [-1.618, 4.714, -8.213], [-9.729, 1.851, -8.15], [-6.465, 1.851, -8.147], [-12.954, 1.878, -8.119], [-3.238, 1.878, -8.113], [-8.097, 4.656, -7.944], [-1.618, 2.844, -7.534], [-11.331, 2.825, -7.534], [-4.863, 2.825, -7.532], [-12.947, 5.609, -7.541], [-3.244, 5.607, -7.54], [-8.097, 2.725, -7.475], [-6.445, 0.016, -7.45], [-9.749, 0.016, -7.452], [-9.73, -0.001, -5.495], [-11.339, 2.81, -5.552], [-6.465, -0.002, -5.494], [-8.097, 2.784, -5.508], [-3.237, -0.002, -5.558], [-4.854, 2.81, -5.551], [-0.001, -0.002, -5.559], [-1.619, 2.815, -5.549], [-11.354, 4.669, -4.897], [-0.004, 1.87, -4.918], [-8.097, 4.666, -4.907], [-9.732, 1.875, -4.894], [-4.84, 4.669, -4.897], [-6.463, 1.875, -4.894], [-1.619, 4.68, -4.908], [-3.234, 1.87, -4.918], [-11.336, 4.675, -2.929], [0.0, 1.87, -2.929], [-8.097, 4.675, -2.929], [-9.716, 1.87, -2.929], [-4.858, 4.675, -2.929], [-6.478, 1.87, -2.929], [-1.619, 4.675, -2.929], [-3.239, 1.87, -2.929], [-9.716, 0.0, -2.296], [-11.336, 2.805, -2.296], [-6.478, 0.0, -2.296], [-8.097, 2.805, -2.296], [-3.239, 0.0, -2.296], [-4.858, 2.805, -2.296], [0.0, 0.0, -2.296], [-1.619, 2.805, -2.296], [-9.716, 0.0, -0.316], [-11.336, 2.805, -0.316], [-6.478, 0.0, -0.316], [-8.097, 2.805, -0.316], [-3.239, 0.0, -0.316], [-4.858, 2.805, -0.316], [0.0, 0.0, -0.316], [-1.619, 2.805, -0.316], [-11.336, 4.675, 0.316], [0.0, 1.87, 0.316], [-8.097, 4.675, 0.316], [-9.716, 1.87, 0.316], [-4.858, 4.675, 0.316], [-6.478, 1.87, 0.316], [-1.619, 4.675, 0.316], [-3.239, 1.87, 0.316], [-11.336, 4.675, 2.296], [0.0, 1.87, 2.296], [-8.097, 4.675, 2.296], [-9.716, 1.87, 2.296], [-4.858, 4.675, 2.296], [-6.478, 1.87, 2.296], [-1.619, 4.675, 2.296], [-3.239, 1.87, 2.296], [-9.716, 0.0, 2.929], [-11.336, 2.805, 2.929], [-6.478, 0.0, 2.929], [-8.097, 2.805, 2.929], [-3.239, 0.0, 2.929], [-4.858, 2.805, 2.929], [0.0, 0.0, 2.929], [-1.619, 2.805, 2.929], [-9.695, -0.009, 4.901], [-11.325, 2.799, 4.897], [-6.464, -0.0, 4.91], [-8.077, 2.804, 4.901], [-3.248, 0.011, 4.913], [-4.854, 2.809, 4.939], [-0.009, -0.017, 4.901], [-1.641, 2.802, 4.917], [-11.323, 4.677, 5.494], [-0.001, 1.865, 5.472], [-8.075, 4.667, 5.536], [-9.695, 1.866, 5.499], [-4.855, 4.686, 5.56], [-6.479, 1.859, 5.551], [-1.64, 4.678, 5.525], [-3.247, 1.86, 5.577], [-9.689, 1.866, 7.468], [0.017, 1.865, 7.441], [-1.652, 4.688, 7.513], [-4.841, 4.706, 7.557], [-11.314, 4.689, 7.466], [-8.06, 4.654, 7.513], [-6.499, 1.842, 7.54], [-3.23, -0.026, 8.263], [-11.315, 2.804, 8.03], [-3.237, 1.849, 7.594], [-9.68, 0.002, 8.091], [-12.95, -0.001, 8.062], [-1.565, 2.812, 8.072], [-4.897, 2.821, 8.089], [-8.113, 2.803, 8.178], [-6.482, -0.019, 8.227], [-11.315, 2.819, 9.99], [0.011, 5.584, 10.019], [-9.653, 5.632, 10.058], [-3.22, 2.014, 10.5], [-1.485, 2.767, 10.055], [-4.927, 2.813, 10.073], [-8.166, 2.782, 10.163], [-6.514, 5.572, 10.224], [-11.27, 4.678, 10.666], [-12.835, 1.805, 10.768], [-3.225, 0.01, 10.344], [-6.53, 1.835, 10.755], [-8.186, 4.665, 10.951], [-9.807, 1.844, 10.827], [-1.339, 4.516, 10.948], [-5.026, 4.545, 11.049], [-11.504, 0.592, 12.702], [-3.008, 0.189, 12.469], [-11.501, 3.362, 12.87], [-2.934, 3.125, 12.82], [-7.169, 3.217, 12.85], [-0.654, 1.974, 13.549], [-9.375, 1.954, 13.542], [-5.11, 1.945, 13.486], [-0.893, 4.893, 13.56], [-5.053, 4.935, 13.633], [-9.213, 4.919, 13.576], [-7.2, 1.172, 14.718], [-2.914, 1.237, 14.827], [-11.51, 1.699, 15.132], [-11.479, 4.686, 14.994], [-7.177, 4.343, 15.084], [-2.975, 4.316, 15.151], [-9.16, 2.969, 15.876], [-0.907, 2.988, 15.861], [-5.098, 2.91, 15.841], [-5.041, 0.1, 16.435], [-9.37, 0.156, 16.392], [-0.696, 0.149, 16.377], [-2.877, 1.474, 17.321], [-7.189, 1.521, 17.234], [-11.51, 1.436, 17.504], [-2.909, 4.052, 17.581], [-7.176, 4.11, 17.551], [-11.512, 4.013, 17.39], [-5.04, 2.106, 18.559], [-9.316, 2.128, 18.568], [-0.741, 2.106, 18.583], [-5.042, 4.702, 18.81], [-9.382, 4.694, 18.726], [-0.688, 4.687, 18.711], [-2.876, 0.418, 19.626], [-7.198, 0.455, 19.594], [-11.506, 0.334, 19.663], [-2.9, 3.202, 20.25], [-7.164, 3.239, 20.238], [-11.5, 3.156, 20.182], [-5.033, 1.882, 21.046], [-9.337, 1.847, 21.046], [-0.722, 1.851, 21.066], [-5.038, 4.944, 21.278], [-9.329, 4.892, 21.227], [-0.727, 4.877, 21.216], [-2.882, 1.233, 22.353], [-7.182, 1.233, 22.325], [-11.504, 1.209, 22.337], [-2.872, 4.28, 22.512], [-7.192, 4.28, 22.537], [-11.509, 4.248, 22.455], [-5.04, 2.922, 23.353], [-9.348, 2.916, 23.334], [-0.705, 2.913, 23.369], [-5.043, 0.118, 23.998], [-9.322, 0.114, 23.967], [-0.722, 0.109, 23.928], [-2.881, 1.437, 24.827], [-7.188, 1.41, 24.813], [-11.504, 1.45, 24.808], [-2.897, 3.994, 24.986], [-7.192, 3.969, 25.023], [-11.479, 4.02, 24.953], [-5.057, 2.092, 26.082], [-9.329, 2.098, 26.061], [-0.713, 2.002, 26.091], [-5.05, 4.645, 26.272], [-9.336, 4.656, 26.252], [-0.707, 4.582, 26.147]]}}], "notes_on_the_results": {"notes": ["at electron barriers under 0.37 eV the Fermi level is inside r²SCAN's own conduction band, whose electrons may hold the barrier up", "the search could add or remove atoms at the chemical potentials given, as if from a reservoir, and the interface energy includes what that gained; had the two crystals been their only source, with pure elements left over, the same cells would give 1.59 J/m², or less if those elements reacted in turn"]}, "run_times": ["structure search with the learned potential PET-MAD, 2 runs (194 to 233 atoms): 671 to 883 s each on 16 vCPUs (AMD EPYC).", "r²SCAN relaxation in our DFT code, 2 runs (194 to 233 atoms): 214 to 698 s each on 16 vCPUs (Intel Xeon).", "r²SCAN single point in our DFT code (194 atoms): 262 s on 60 vCPUs (AMD EPYC).", "r²SCAN single point in our DFT code (233 atoms): 243 s on 60 vCPUs (Intel Xeon)."]}